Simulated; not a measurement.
{"formula": "YRh3Sn2", "space_group": "P6/mmm", "property": "plasma frequency and Fermi velocity", "method": {"name": "r²SCAN", "program": "The DFT code and BoltzTraP2 26.3.1", "known_error": "In our tests on 28 metals, its plasma frequencies missed the measured ones by 13% in the median and were mostly too high, most of all in the magnets Fe and FeSn, at 1.7 and 2.6 times the measured."}, "notes": ["BoltzTraP2 interpolated the bands from 6600 irreducible k-points. The sums over the Fermi surface are at 300 K, without spin–orbit coupling. The plasma frequency is Drude's, unscreened. All electrons are taken to have one mean free path λ, which isn't calculated. Correlations that make electrons heavier are left out."], "values": {"plasma_frequency_eV": 4.57, "rms_fermi_velocity_1e5_m_per_s": 6.89, "resistivity_times_mean_free_path_1e-16_ohm_m2": 18.5, "lowest_plasma_frequency_eV": 2.24, "highest_plasma_frequency_eV": 7.25, "resistivity_times_mean_free_path_along_best_axis_1e-16_ohm_m2": 7.77, "resistivity_times_mean_free_path_along_worst_axis_1e-16_ohm_m2": 59.9}, "structure": {"cell": {"a": 5.733, "c": 4.075}, "sites": [["Y", "1a", 0, 0, 0], ["Rh", "3g", 0.5, 0, 0.5], ["Sn", "2c", "1/3", "2/3", 0]], "relaxed_in": "r²SCAN", "starting_structure": "a calculated one from the Alexandria database"}, "ground_state": {"method": "r²SCAN", "program": "dft", "energy_above_hull_meV_per_atom": 89, "magnetic_order": "none"}, "notes_on_the_results": {"notes": ["The plasma frequency is 2.24 eV in the ab plane and 7.25 along c, with a root mean square of 4.57. On their own k-mesh, these sums have 0.33 states per eV and atom at the Fermi level.", "The resistivity times λ is 59.9 × 10⁻¹⁶ Ω m² in the ab plane and 7.77 along c, with a harmonic mean of 18.5."]}, "run_times": {"this_property": ["r²SCAN single point with band energies, 2 runs (6 atoms, 490 k-points): 18 s (bands at 70 k-points) and 21 s (bands at 171 k-points) on 4 vCPUs (Intel Xeon).", "r²SCAN single point with band energies, 13 runs (6 atoms, 490 k-points): from 7 s (bands at 320 k-points) to 31 s (bands at 1,650 k-points) on 16 vCPUs (Intel Xeon), summing to 3.2 min.", "BoltzTraP2, band interpolation and Boltzmann transport, 5 runs (6 atoms, 4 bands): from 8 s (171 irreducible k-points) to 64 s (2,346 irreducible k-points) on 4 vCPUs (AMD EPYC), summing to 1.8 min.", "BoltzTraP2, band interpolation and Boltzmann transport (6 atoms, 4 bands, 6,600 irreducible k-points): 4.9 min on 32 vCPUs (AMD EPYC).", "Together these used 3.6 vCPU-hours."]}}